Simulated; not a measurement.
{"series": "Guests making the same hops into vacancies of amorphous TiB₂, in which only the guest changes", "guest": "Bi", "host": "amorphous TiB₂", "what": "One Bi atom on a site of Ti, hopping into a vacancy of that site's element beside it. A real glass needn't diffuse by vacancies, which can close up, above all when it's warm.", "method": "Plane-wave PAW DFT in our DFT code, in neutral cells at the host's own lattice, with a Gaussian smearing of 0.1 eV and no vibrational terms. r²SCAN relaxed the atoms to about 0.025 eV/Å, and ran climbing-image elastic bands to 0.06, at the one k-point (¼, ¼, ¼) and without the program's default test that a top has only one unstable direction. Its energies are single points with a search for lower electronic states, on a shifted 2×2×2 mesh, with a smooth cutoff centred on 510 eV, and are extrapolated to no smearing. PBEsol and RPBE have the same structures, scaled to the host's volume in that functional, with no relaxation or search of their own, so a very low barrier can come out negative. They start from r²SCAN's state, or for a foreign guest from V to Ni afresh, with a moment on it.", "search": "The learned potential PET-MAD-S 1.6 tried 24 random vacancies, each with up to three of its nearest like atoms. 24 stayed open at both ends of a hop with a barrier, and each took its easiest such hop. r²SCAN ran 12 of them for the host's own atom, and these are among those that it confirmed. So they aren't a fair sample of all its sites, and probably favour that atom over a guest. A guest starts from that atom's band. The potential also relaxed three bowed paths for it, and r²SCAN ran the lowest that went another way, if that was about as low. Other neighbours' hops, and the vacancy's way back round the guest, weren't tried.", "definitions": "The substitution energy is that of exchanging a host atom for the guest, with both elements as reservoirs. It and the binding count from any lower state to which the host relaxed once its atom was put back (host_settled_by_eV). A vacancy's formation energy is against its own element too. The binding is positive where the guest makes the vacancy cheaper to form. The barrier is the path's top over its start. The activation over the host's own atom is the guest's barrier, less that atom's on the same hop and less the binding. An element's reference is its crystal, relaxed in each functional: rhombohedral Bi; hexagonal close-packed Ti. A rate is (kT/h) exp(−barrier/kT), with that prefactor assumed, for a guest that is already at the start. It ignores the hop back, and so is no rate of diffusion. Neighbours lie within 0.45 Å of the sum of the two covalent radii. Charges and volumes are Bader's, and are null where the program warned of unstable basins at or beside the guest, and for Be, whose charges proved erratic. Moments are Hirshfeld's, and in a host that is otherwise no magnet a small one on the cell alone may be an artefact. atoms_near lists those within 3.6 Å of the guest, by their x, y and z from it in Å. band is at the one k-point, and gives each image's distance of the guest from its start in Å, and its energy in eV. Of the other bands, an unfinished one was usually stopped as too high, so its top is no saddle, and one to no well ends under 0.05 eV below its top. band's_warnings are the program's own codes. estimated_change_at_a_relaxed_volume_eV comes from the pressures and the bulk modulus, and isn't included in any value.", "lab_check": "This sort of host hasn't been checked. In metallic glasses, changes between guests in the main method's mean activation over the host's own atom missed those in measured activation energies of diffusion by 105% of their size.", "known_errors": "Sites differ, and one guest's barriers in one host scatter by a median 60% of their mean. A missed path leaves a barrier too high. Twice as many bowed paths from another seed moved 48 barriers by a mean of 0.000 eV (0.0% of their mean size). Going from the one k-point to the mesh moved 1309 barriers of voids and vacancies by a mean of 0.05 eV (5% of their mean size), and a 3×3×3 mesh then moved 16 voids' barriers by a mean of 0.02 eV (1% of their mean size). VASP's r²SCAN, on the same structures, differed from 23 barriers by a mean of 0.005 eV (0.5% of their mean size). The test of a top's order left 13 voids' barriers unchanged, 12 of them in metallic glasses. Three more, in trial cells of nitrides, gave no comparison, as the repeat found a lower start. No larger cell was tried.", "the_host": {"cells": "3 periodic cells with no surface, chosen from four or five for a low energy and no strong Bragg peak, though so small a cell can be partly ordered or demixed. Learned potentials quenched them from the melt (NEP89, under 1 GPa, at about 100 and 500 K/ps). The learned PET-MAD-S 1.6 annealed each briefly and kept whichever of 450 or more local disturbances, swaps of unlike atoms among them, lowered it, and r²SCAN relaxed it to about zero stress. Such a glass can still settle further, and a deposited film can be more porous, less pure or crystalline.", "atoms_in_a_cell": {"B": 80, "Ti": 40}, "in_r²SCAN_without_spin": {"density_g_cm3": 4.17, "one_cell's_rough_bulk_modulus_GPa": 210, "states_at_the_Fermi_level_per_eV_and_atom": 0.28, "mean_Bader_charges_e": {"B": -0.72, "Ti": 1.43}}}, "over_the_hops": {"on_Ti_sites": {"substitution_energy_eV": {"count": 4, "mean": {"r²SCAN": 6.24, "PBEsol": 5.86, "RPBE": 5.86}, "r²SCAN's_range": [4.99, 7.53], "r²SCAN's_standard_error": 0.52, "methods'_agreement_beyond_0.05_eV": {"on_each_member's_sign": {"agree": 4, "disagree": 0}, "on_each_pair's_order": {"agree": 5, "disagree": 1}}}, "binding_to_the_vacancy_eV": {"count": 3, "mean": {"r²SCAN": 1.17, "PBEsol": 1.1, "RPBE": 1.09}, "r²SCAN's_range": [0.8, 1.9], "r²SCAN's_standard_error": 0.36, "methods'_agreement_beyond_0.05_eV": {"on_each_member's_sign": {"agree": 3, "disagree": 0}, "on_each_pair's_order": {"agree": 2, "disagree": 0, "too_close_to_tell": 1}}}, "barrier_eV": {"count": 3, "mean": {"r²SCAN": 1.56, "PBEsol": 1.52, "RPBE": 1.48}, "r²SCAN's_range": [1.27, 1.84], "r²SCAN's_standard_error": 0.17, "methods'_agreement_beyond_0.05_eV": {"on_each_member's_sign": {"agree": 3, "disagree": 0}, "on_each_pair's_order": {"agree": 2, "disagree": 0, "too_close_to_tell": 1}}}, "activation_over_the_host's_own_atom_eV": {"count": 2, "mean": {"r²SCAN": -0.89, "PBEsol": -0.78, "RPBE": -0.86}, "r²SCAN's_range": [-1.02, -0.77], "r²SCAN's_standard_error": 0.13, "methods'_agreement_beyond_0.05_eV": {"on_each_member's_sign": {"agree": 2, "disagree": 0}, "on_each_pair's_order": {"agree": 0, "disagree": 0, "too_close_to_tell": 1}}}}}, "hops": [{"hop": 1, "cell": 2, "between_sites_of": "Ti", "no_binding": "Beside the vacancy the guest led to an arrangement that is lower for the host's own atom too, and that gain would count as binding.", "doubts": ["Some of these results are doubtful; see the notes after them."], "barrier_eV": {"r²SCAN": 1.84, "PBEsol": 1.6, "RPBE": 1.72}, "end_over_start_eV": {"r²SCAN": 1.78, "PBEsol": 1.54, "RPBE": 1.65}, "substitution_energy_eV": {"r²SCAN": 6.26, "PBEsol": 5.87, "RPBE": 5.9}, "barrier_of_the_host's_own_atom_eV": {"r²SCAN": 1.7, "PBEsol": 1.71, "RPBE": 1.64}, "vacancy's_formation_energy_with_no_guest_eV": {"r²SCAN": 2.41, "PBEsol": 2.81, "RPBE": 2.27}, "log10_of_the_hop's_rate_per_s": {"100 °C": {"r²SCAN": -12.0, "PBEsol": -8.7, "RPBE": -10.3, "spread": 3.3}, "400 °C": {"r²SCAN": -0.6, "PBEsol": 1.2, "RPBE": 0.3, "spread": 1.8}}, "in_r²SCAN": {"with_no_vacancy": {"distance_from_the_site_Å": 0.6, "neighbours": {"B": {"count": 6, "shortest_Å": 2.49, "mean_Å": 2.62}, "Ti": {"count": 6, "shortest_Å": 2.76, "mean_Å": 2.95}}, "charge_e": 0.16, "volume_Å³": 19.9, "moment_μB": 0.0, "cell's_moment_μB": 0.4}, "at_the_start": {"neighbours": {"B": {"count": 4, "shortest_Å": 2.5, "mean_Å": 2.58}, "Ti": {"count": 4, "shortest_Å": 2.87, "mean_Å": 2.94}}, "charge_e": 0.34, "volume_Å³": 21.6, "moment_μB": 0.0, "atoms_near": "B -2.17 -0.90 -0.87; B -1.18 2.18 -0.44; B -1.26 1.91 1.16; B 0.37 1.79 2.02; B 2.69 -0.14 0.79; B 0.69 -2.47 1.17; Ti -1.58 -2.32 0.61; Ti -0.19 -0.48 -2.85; Ti 0.96 2.11 -1.73; B 2.29 -1.79 0.47; B 1.86 0.80 2.13; B -0.20 -1.63 2.46; Ti 1.07 -2.61 -1.32; B -1.46 -2.12 -1.84; B 2.82 1.45 -0.09; B 1.82 2.37 1.24; B -2.41 -0.83 -2.45"}, "at_the_top": {"neighbours": {"B": {"count": 6, "shortest_Å": 2.27, "mean_Å": 2.54}, "Ti": {"count": 4, "shortest_Å": 2.72, "mean_Å": 2.93}}, "charge_e": 0.43, "volume_Å³": 19.9, "moment_μB": 0.0, "atoms_near": "B 0.82 -1.89 0.97; B 1.54 1.62 0.50; B -0.61 2.00 -1.53; B -0.21 0.70 -2.54; B -1.99 1.74 -0.40; Ti -0.47 2.32 1.36; Ti -0.66 -2.46 -0.98; B -1.06 -2.23 1.22; Ti 1.64 -0.03 2.27; B -0.97 -0.90 -2.49; B -2.47 -1.72 0.29; B 2.95 0.63 0.54; B -2.51 -1.12 -1.41; B 1.62 -2.60 -0.49; B -2.58 1.19 1.25; B -3.09 0.32 -0.55; B 0.19 -2.05 2.66; Ti -1.27 0.22 3.23; B 2.78 2.18 -0.48"}, "moving_most_across_the_top": "Ti, 5.0 Å from the guest", "at_the_end": {"neighbours": {"B": {"count": 6, "shortest_Å": 2.28, "mean_Å": 2.54}, "Ti": {"count": 4, "shortest_Å": 2.72, "mean_Å": 2.94}}, "charge_e": 0.41, "volume_Å³": 20.1, "moment_μB": 0.0}, "jump_Å": 1.92, "neighbours_left_behind": 4, "other_atoms_that_moved_over_1_Å": ["B 1.4", "B 1.1"], "band": [[0.0, 0.0], [0.2, 0.52], [0.4, 0.79], [0.6, 0.75], [1.5, 1.14], [1.8, 1.48], [1.9, 1.83], [1.9, 1.73]], "moved_with_spin": false, "rise_in_the_cell's_pressure_from_start_to_top_GPa": -0.09, "estimated_change_at_a_relaxed_volume_eV": {"barrier": 0.0}}, "notes_on_the_results": {"doubts": ["The motion across the top is chiefly that of other atoms, so the barrier of the hopping atom's own step may differ.", "At the start, a host atom lies over 1 Å from its place in the hop of the host's own atom."]}}, {"hop": 2, "cell": 2, "between_sites_of": "Ti", "doubts": ["Some of these results are doubtful; see the notes after them."], "barrier_eV": {"r²SCAN": 1.27, "PBEsol": 1.4, "RPBE": 1.23}, "end_over_start_eV": {"r²SCAN": -0.01, "PBEsol": -0.42, "RPBE": -0.09}, "substitution_energy_eV": {"r²SCAN": 4.99, "PBEsol": 4.56, "RPBE": 4.7}, "binding_to_the_vacancy_eV": {"r²SCAN": 0.8, "PBEsol": 0.7, "RPBE": 0.71}, "activation_over_the_host's_own_atom_eV": {"r²SCAN": -1.02, "PBEsol": -0.76, "RPBE": -0.98}, "barrier_of_the_host's_own_atom_eV": {"r²SCAN": 1.49, "PBEsol": 1.47, "RPBE": 1.5}, "vacancy's_formation_energy_with_no_guest_eV": {"r²SCAN": 3.32, "PBEsol": 3.61, "RPBE": 3.05}, "log10_of_the_hop's_rate_per_s": {"100 °C": {"r²SCAN": -4.3, "PBEsol": -6.0, "RPBE": -3.7, "spread": 2.3}, "400 °C": {"r²SCAN": 3.6, "PBEsol": 2.7, "RPBE": 4.0, "spread": 1.3}}, "in_r²SCAN": {"with_no_vacancy": {"distance_from_the_site_Å": 0.4, "neighbours": {"B": {"count": 4, "shortest_Å": 2.5, "mean_Å": 2.54}, "Ti": {"count": 6, "shortest_Å": 2.74, "mean_Å": 2.98}}, "charge_e": 0.17, "volume_Å³": 20.9, "moment_μB": 0.0}, "at_the_start": {"neighbours": {"B": {"count": 4, "shortest_Å": 2.42, "mean_Å": 2.51}, "Ti": {"count": 5, "shortest_Å": 2.72, "mean_Å": 2.96}}, "charge_e": 0.23, "volume_Å³": 21.6, "moment_μB": 0.0, "atoms_near": "B 2.23 0.88 -0.34; B 1.05 -1.09 -1.94; B 1.40 -0.25 2.06; B -0.90 2.40 0.58; Ti -1.52 -2.00 -1.03; Ti 1.38 2.13 1.34; B 0.14 2.81 -0.77; B -2.67 -0.47 1.09; Ti -0.81 -1.80 2.17; Ti -0.91 -0.03 -2.84; B 0.86 -2.63 -1.36; B -2.43 1.75 0.92; B 1.79 2.34 -1.07; B 0.50 0.92 3.04; B -3.25 0.59 -0.17; Ti -2.05 2.18 -1.42; B 3.11 0.44 1.17; B -2.87 -0.07 -1.79; B 1.43 -1.80 2.72; B 0.06 -2.10 -2.88; B -2.51 0.60 2.51"}, "at_the_top": {"neighbours": {"B": {"count": 4, "shortest_Å": 2.32, "mean_Å": 2.39}, "Ti": {"count": 3, "shortest_Å": 2.78, "mean_Å": 2.9}}, "charge_e": 0.14, "volume_Å³": 24.5, "moment_μB": 0.0, "atoms_near": "B 0.05 0.21 -2.31; B 0.45 1.14 1.98; B -0.07 -1.43 -1.85; B 1.32 2.14 -0.50; B 0.47 -0.47 2.70; Ti -1.83 -0.46 2.05; Ti -2.53 -0.59 -1.19; B -0.01 -2.04 2.13; B 2.08 1.86 1.07; Ti -1.20 -2.82 0.28; B 2.72 1.32 -0.84; B 0.85 -2.75 -1.53; B 1.02 -3.05 1.20; B -0.92 -0.82 -3.22"}, "moving_most_across_the_top": "the guest", "at_the_end": {"neighbours": {"B": {"count": 3, "shortest_Å": 2.43, "mean_Å": 2.57}, "Ti": {"count": 2, "shortest_Å": 2.98, "mean_Å": 3.07}}, "charge_e": 0.86, "volume_Å³": 20.1, "moment_μB": 0.0}, "jump_Å": 3.9, "neighbours_left_behind": 9, "other_atoms_that_moved_over_1_Å": ["B 1.4", "Ti 1.1"], "band": [[0.0, 0.0], [0.3, 0.13], [0.7, 0.48], [1.1, 0.91], [1.7, 1.3], [2.3, 0.95], [2.8, 0.77], [3.3, 0.52], [3.6, 0.31], [3.8, 0.19], [3.9, 0.1]], "other_bands'_tops_eV": ["1.30"], "moved_with_spin": false, "rise_in_the_cell's_pressure_from_start_to_top_GPa": 0.82, "estimated_change_at_a_relaxed_volume_eV": {"barrier": -0.06}}, "notes_on_the_results": {"doubts": ["At the end, the guest lies over 1 Å from its place in the hop of the host's own atom."]}}, {"hop": 3, "cell": 3, "between_sites_of": "Ti", "barrier_eV": {"r²SCAN": 1.56, "PBEsol": 1.57, "RPBE": 1.5}, "end_over_start_eV": {"r²SCAN": 0.63, "PBEsol": 0.15, "RPBE": 0.53}, "substitution_energy_eV": {"r²SCAN": 6.17, "PBEsol": 6.01, "RPBE": 5.79}, "binding_to_the_vacancy_eV": {"r²SCAN": 0.82, "PBEsol": 0.85, "RPBE": 0.78}, "activation_over_the_host's_own_atom_eV": {"r²SCAN": -0.77, "PBEsol": -0.79, "RPBE": -0.74}, "barrier_of_the_host's_own_atom_eV": {"r²SCAN": 1.51, "PBEsol": 1.51, "RPBE": 1.46}, "vacancy's_formation_energy_with_no_guest_eV": {"r²SCAN": 3.97, "PBEsol": 4.35, "RPBE": 3.72}, "log10_of_the_hop's_rate_per_s": {"100 °C": {"r²SCAN": -8.2, "PBEsol": -8.3, "RPBE": -7.4, "spread": 0.9}, "400 °C": {"r²SCAN": 1.4, "PBEsol": 1.4, "RPBE": 1.9, "spread": 0.5}}, "in_r²SCAN": {"with_no_vacancy": {"distance_from_the_site_Å": 0.5, "neighbours": {"B": {"count": 7, "shortest_Å": 2.44, "mean_Å": 2.54}, "Ti": {"count": 6, "shortest_Å": 2.86, "mean_Å": 3.09}}, "charge_e": 0.58, "volume_Å³": 18.8, "moment_μB": 0.0}, "at_the_start": {"neighbours": {"B": {"count": 7, "shortest_Å": 2.35, "mean_Å": 2.53}, "Ti": {"count": 5, "shortest_Å": 2.93, "mean_Å": 3.15}}, "charge_e": 0.66, "volume_Å³": 19.4, "moment_μB": 0.0, "atoms_near": "B 1.71 0.43 1.56; B 1.18 0.74 -2.00; B -1.18 1.91 -0.97; B 1.11 -1.15 2.03; B -2.31 0.64 -0.99; B -2.36 -1.02 -0.63; B 1.44 -1.03 -1.98; B -0.09 1.70 -2.31; Ti 1.55 -2.48 0.15; B -1.26 0.19 2.64; Ti -1.49 -2.10 1.67; B -0.72 1.78 2.39; Ti 2.99 0.43 -0.65; B 1.02 2.05 2.17; Ti -0.33 -2.46 -2.01; B -2.11 -0.81 -2.33; B -1.03 3.29 0.09; Ti -3.16 0.53 1.34"}, "at_the_top": {"neighbours": {"B": {"count": 7, "shortest_Å": 2.24, "mean_Å": 2.47}, "Ti": {"count": 2, "shortest_Å": 2.72, "mean_Å": 3.11}}, "charge_e": 0.8, "volume_Å³": 19.3, "moment_μB": 0.0, "atoms_near": "B -1.91 0.49 -1.07; B 1.21 -1.43 1.37; B 0.44 -0.87 -2.13; B 0.42 0.82 2.29; B -0.80 0.17 -2.41; B -1.77 1.93 0.03; Ti 2.37 -1.10 -0.73; B -1.32 0.38 2.38; B 1.91 -0.05 2.08; B 1.19 2.20 1.53; B -2.79 -0.89 -1.01; B -2.53 1.42 1.49; B 2.82 1.43 -0.99; B 2.22 2.46 0.21; B 0.87 -2.54 -2.01; B 0.38 -2.71 2.02; B -1.85 -1.23 2.59; Ti -1.57 2.35 -2.08"}, "moving_most_across_the_top": "the guest", "at_the_end": {"neighbours": {"B": {"count": 6, "shortest_Å": 2.4, "mean_Å": 2.6}, "Ti": {"count": 4, "shortest_Å": 2.76, "mean_Å": 2.93}}, "charge_e": 0.42, "volume_Å³": 20.0, "moment_μB": 0.0}, "jump_Å": 2.41, "neighbours_left_behind": 9, "other_atoms_that_moved_over_1_Å": ["B 1.5", "B 1.1"], "band": [[0.0, 0.0], [0.2, 0.22], [0.9, 1.04], [1.6], [2.1, 1.3], [2.3, 1.03], [2.4, 0.67], [2.4, 0.44]], "moved_with_spin": false, "rise_in_the_cell's_pressure_from_start_to_top_GPa": 0.59, "estimated_change_at_a_relaxed_volume_eV": {"barrier": -0.06}}, "notes_on_the_results": {"doubts": ["At the end, a host atom lies over 1 Å from its place in the hop of the host's own atom."]}}, {"hop": 4, "cell": 3, "between_sites_of": "Ti", "no_barrier": "From both sites the guest relaxed to within 1 Å of one place, so it makes no hop between them.", "doubts": ["At the start, the guest lies over 1 Å from its place in the hop of the host's own atom."], "substitution_energy_eV": {"r²SCAN": 7.53, "PBEsol": 7.0, "RPBE": 7.03}, "binding_to_the_vacancy_eV": {"r²SCAN": 1.9, "PBEsol": 1.77, "RPBE": 1.77}, "barrier_of_the_host's_own_atom_eV": {"r²SCAN": 2.16, "PBEsol": 2.25, "RPBE": 2.08}, "vacancy's_formation_energy_with_no_guest_eV": {"r²SCAN": 3.67, "PBEsol": 3.9, "RPBE": 3.43}, "in_r²SCAN": {"with_no_vacancy": {"distance_from_the_site_Å": 0.2, "neighbours": {"B": {"count": 8, "shortest_Å": 2.44, "mean_Å": 2.53}, "Ti": {"count": 6, "shortest_Å": 2.75, "mean_Å": 2.98}}, "charge_e": 0.49, "volume_Å³": 18.1, "moment_μB": 0.0}, "at_the_start": {"neighbours": {"B": {"count": 4, "shortest_Å": 2.3, "mean_Å": 2.48}, "Ti": {"count": 4, "shortest_Å": 2.79, "mean_Å": 3.02}}, "charge_e": 0.51, "volume_Å³": 20.9, "moment_μB": 0.0, "atoms_near": "B -1.68 0.89 1.30; B 0.05 -1.95 1.47; B 2.36 0.57 -0.41; B -1.41 -0.42 -2.27; Ti 2.17 -0.76 1.58; B -0.54 -2.83 0.11; Ti 0.68 1.64 -2.35; B 0.25 -0.89 -2.81; B -1.50 2.42 0.86; B 1.96 2.30 -0.36; B -2.69 0.34 -1.38; Ti -2.80 -1.47 0.12; Ti -0.92 -0.45 3.02; B 0.66 3.25 -0.70; B 1.30 -2.20 -2.31; B 0.91 -3.21 -0.97; B 1.27 0.69 3.19; B -3.01 0.24 1.91"}}}], "run_times": ["r²SCAN relaxations and elastic bands in our DFT code, for a hop into a vacancy, 4 runs (119 atoms): 24 to 36 s each on one H200.", "searches for lower electronic states, and single points in r²SCAN, PBEsol and RPBE, in our DFT code, 6 runs (119 to 120 atoms): 23 to 74 s each on one H200.", "a search for paths on the learned potential PET-MAD-S 1.6, 4 runs (119 atoms): 158 to 1,025 s each on 4 vCPUs (AMD EPYC).", "r²SCAN relaxations and elastic bands in our DFT code, for a hop into a vacancy, 4 runs (119 atoms): 18 to 55 s each on one H100.", "searches for lower electronic states, and single points in r²SCAN, PBEsol and RPBE, in our DFT code, 9 runs (119 to 120 atoms): 25 to 67 s each on one H100.", "r²SCAN relaxations in our DFT code, of a guest on the host's site, 4 runs (120 atoms): 124 to 144 s each on 8 vCPUs (Intel Xeon 6975P-C, Intel Xeon Platinum 8488C).", "r²SCAN relaxation of an element's crystal in our DFT code, 2 runs (2 atoms): 12 to 18 s each on 8 vCPUs (AMD EPYC).", "PBEsol relaxation of an element's crystal in our DFT code, 2 runs (2 atoms): 8 to 12 s each on 8 vCPUs (AMD EPYC).", "RPBE relaxation of an element's crystal in our DFT code, 2 runs (2 atoms): 8 to 13 s each on 8 vCPUs (AMD EPYC)."]}